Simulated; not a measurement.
{"formula": "Ba2MgB6O12", "space_group": "R-3", "property": "point defect", "of": {"defect": "Mg vacancy"}, "method": {"name": "DD-RSH-CAM supercell at one k-point, with the atoms held where r²SCAN left them after a search in PBEsol, and corrected for its size", "program": "VASP 6.6.1, with our DFT code for the band gap and the permittivities, and pydefect 0.10.1 for the correction"}, "notes": ["Charges from +4 to −2 were calculated, in a supercell of 84 atoms whose images lie 9.9 Å apart. There, at one mean-value k-point, away from Γ, VASP relaxed 41 defect structures with PBEsol, and then, with r²SCAN, the best at each charge that the defect held. A relaxation stops, often at its first step in the second functional, once it is predicted to gain under 4 meV more in the first or 8 meV in the second, and that gain is counted. One that runs out of steps may have up to 50 meV left. The size correction (after Kumagai and Oba) uses a static permittivity of 6.5 to 7.8 by axis.", "At a charge of 0 or above, the vacancy's holes can bond the anions around it in many ways. So further starting structures brought those anions together, or moved one towards the empty site. The most promising new structures, if any, were also relaxed in r²SCAN, and count where it finds them clearly lower. A still lower one isn't ruled out.", "Only the nearest neighbours are listed, so longer bonds may be left out.", "The remaining notes are on the crystal's structure and ground state.", "The gap in r²SCAN is typically 20 to 30% too narrow, by our tests."], "caution": "Some of these results are doubtful; see the notes after them.", "structure": {"cell": {"a": 7.079, "c": 16.611}, "sites": [["Ba", "6c", 0, 0, 0.2114], ["Mg", "3a", 0, 0, 0], ["B", "18f", 0.0563, 0.2245, 0.5885], ["O", "18f", 0.005, 0.7674, 0.0794], ["O", "18f", 0.0534, 0.2153, 0.4113]], "relaxed_in": "r²SCAN", "starting_structure": "a measured one from the Crystallography Open Database"}, "values": {"host_band_gap_eV": 9.47, "stable_charges": null, "transition_levels": [{"charges": "+2/+1", "above_valence_band_eV": null, "below_conduction_band_eV": null}, {"charges": "+1/-1", "above_valence_band_eV": null, "below_conduction_band_eV": null}, {"charges": "-1/-2", "above_valence_band_eV": 3.27, "below_conduction_band_eV": 6.21}]}, "ground_state": {"method": "r²SCAN", "program": "our DFT code", "energy_above_hull_meV_per_atom": 0, "magnetic_order": "none"}, "notes_on_the_results": {"notes": ["VASP then ran DD-RSH-CAM on six of the defect's structures and on the perfect cell, with the atoms held. Those are the states that were stable in r²SCAN or might become so, and the hybrid hasn't tested any other charge. The valence-band top is the perfect cell's highest level, moved by r²SCAN's step from its k-point to the true top, and the gap of 9.5 eV is DD-RSH-CAM's by our DFT code. DD-RSH-CAM's share of exact exchange falls from 100% at short range to 35% at long range, which is the inverse of the crystal's electronic permittivity, and is half way between at 0.3 Å.", "The study in r²SCAN has these doubts. The closed shell at a charge of 0 came out unstable beside a stable open one, from whose structure it wasn't started. So a lower form or spin of it may have been missed, and its energy and levels aren't settled. With the Fermi level at the conduction-band bottom, Ba on Mg's site and a distant vacancy of Ba together may cost less, so there this vacancy may turn into such a pair. By this method a hole also traps itself in the perfect crystal, by 0.90 eV, so no more than the rest of its depth binds it to the defect. The hybrid ran only on its structures, so a level beside a charge of 0 isn't settled here either.", "A hybrid can put a charge's structures and spins in another order than r²SCAN does, and tends to favour bonds between anions. So any other one that r²SCAN had relaxed was to be repeated too, if by r²SCAN's differences of energy it would come within 0.2 eV of being stable in DD-RSH-CAM, or within 0.8 eV where it has more such bonds than r²SCAN's choice. None came so near.", "The level (−1/−2) lies 3.27 eV above the valence-band top and 6.21 eV below the conduction-band bottom.", "At a charge of −2, its 6 nearest O (at first 2.12 Å away) move about 0.4 Å outwards. At a charge of −1, with one unpaired electron and 88% of the atoms' spin on one O, its 6 nearest O (at first 2.12 Å away) move by up to 0.4 Å outwards. At a charge of +1, with one unpaired electron and 81% of the atoms' spin on one O, one O atom nearby moves 1.1 Å, and then has 1 O at 1.35 Å, while 4 other O atoms move 0.6 to 0.9 Å. At a charge of +2, one O atom nearby moves 1.9 Å, into the empty site, and then has 2 O at 1.43 to 1.49 Å.", "At a charge of +2, DD-RSH-CAM leaves a force of 3.0 eV/Å, net of any in the perfect cell, on an atom, so that state might gain up to some tenths of an eV by relaxing. With self-interaction taken out, the study in r²SCAN traps a hole 2.36 eV from the valence-band top, at a charge of −1. Methods can differ by half an eV or more on such a carrier, even on one structure.", "In the study in r²SCAN, the last hole at a charge of +2 is bound hardly more deeply, if at all, than one that traps itself in the perfect crystal, which gains 0.90 eV with its self-interaction avoided. So it may belong or pass to the host, and that charge may not be stable. In our tests on nine oxides of Zn, Cd or main-group metals, DD-RSH-CAM's gap was always wider than the measured one, by 0.7 eV on average. So this gap may be too wide, and levels may lie nearer one edge or both than is given.", "Separate calculations, on this crystal or similar ones, suggest that, at a charge of +2 or +1, the vacancy may have a lower structure than this search found. So the values that this is estimated to change most aren't given, and others may be off by some tenths of an eV. The other values and notes are for the structures that were found, which may persist behind a barrier that wasn't calculated."], "on_the_method": {"known_error": "This sort of defect wasn't checked systematically, but donors' levels deeper than 0.1 eV were 0.4 eV from measured ones on average, and anion vacancies' 0.2 eV."}}, "run_times": {"this_property": ["Our DFT code, r²SCAN DFPT permittivity and Born charges with their ground state (21 atoms, 50 k-points, further k-points of its own for the field's response): 9 s on 16 vCPUs (AMD EPYC).", "Our DFT code, RPA@r²SCAN dielectric matrix at one q-point with its ground state (21 atoms, 4 k-points, 1,002 empty bands, 150 eV screening cutoff): 28 s on 16 vCPUs (Intel Xeon).", "Our DFT code, DD-RSH-CAM single point (21 atoms, 3×3×3 k-mesh): 28 s on 16 vCPUs (Intel Xeon).", "Our DFT code, DD-RSH-CAM's screened stand-in single point with band energies (21 atoms, 3×3×3 k-mesh, bands at 2 k-points): 33 s on 16 vCPUs (AMD EPYC).", "Our DFT code, r²SCAN single point (21 atoms, 50 k-points): 8 s on 4 vCPUs (AMD EPYC).", "Our DFT code, HSE06 single point with band energies (21 atoms, 3×3×3 k-mesh, bands at 2 k-points): 46 s on 16 vCPUs (AMD EPYC).", "Our DFT code, r²SCAN single point with band energies (21 atoms, 80 k-points, bands at 4 k-points): 15 s on 4 vCPUs (AMD EPYC).", "Our DFT code, r²SCAN DFPT Γ-point phonons, permittivity and Born charges with their ground state (21 atoms, 50 k-points, further k-points of its own for the field's response): 28 s on 16 vCPUs (AMD EPYC).", "pydefect, finite-size charge corrections, 49 runs: 2 to 6 s each on 4 vCPUs (AMD EPYC), summing to 2.2 min.", "Its runs, timed or not, include those on the perfect crystal, and the semilocal search for the defect's structures."]}}